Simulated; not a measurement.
{"formula": "SrNb2F11", "space_group": "Ibam", "property": "plasma frequency and Fermi velocity", "method": {"name": "r²SCAN", "program": "The DFT code and BoltzTraP2 26.3.1", "known_error": "In our tests on 28 metals, its plasma frequencies missed the measured ones by 13% in the median and were mostly too high, most of all in the magnets Fe and FeSn, at 1.7 and 2.6 times the measured."}, "notes": ["BoltzTraP2 interpolated the bands from 593 irreducible k-points. The sums over the Fermi surface are at 300 K, without spin–orbit coupling. The plasma frequency is Drude's, unscreened. All electrons are taken to have one mean free path λ, which isn't calculated. Correlations that make electrons heavier are left out.", "These are the figures of the magnetic order that is given, and can change much with that order.", "The remaining notes are on the crystal's structure and ground state.", "Without a U, r²SCAN can turn an insulating oxide or halide with moments into a metal.", "r²SCAN can give a metal moments that are too large, or that the real one lacks, and can choose the wrong order."], "caution": "Some of these results are doubtful; see the notes after them.", "structure": {"cell": {"a": 7.682, "b": 10.006, "c": 11.189}, "sites": [["Sr", "4a", 0, 0, 0.25], ["Nb", "8j", 0.1315, 0.3202, 0], ["F", "4d", 0.5, 0, 0], ["F", "8j", 0.135, 0.7166, 0], ["F", "16k", 0.0971, 0.1926, 0.1284], ["F", "16k", 0.2445, 0.0764, 0.3801]], "relaxed_in": "r²SCAN", "starting_structure": "a calculated one from the Alexandria database"}, "values": {"plasma_frequency_eV": 0.39, "rms_fermi_velocity_1e5_m_per_s": 1.19, "resistivity_times_mean_free_path_1e-16_ohm_m2": 402, "lowest_plasma_frequency_eV": 0.07, "highest_plasma_frequency_eV": 0.59, "resistivity_times_mean_free_path_along_best_axis_1e-16_ohm_m2": 181, "resistivity_times_mean_free_path_along_worst_axis_1e-16_ohm_m2": null, "spin_polarisation_of_current_percent": 100}, "ground_state": {"method": "r²SCAN", "program": "dft", "energy_above_hull_meV_per_atom": 29, "magnetic_order": "ferromagnetic", "kind_of_order_is_decided_in_this_method": false}, "notes_on_the_results": {"notes": ["The plasma frequency is 0.59 eV along b, 0.31 along a and 0.07 along c, with a root mean square of 0.39.", "The resistivity times λ is 181 × 10⁻¹⁶ Ω m² along b, 547 along a and 9500 along c, with a harmonic mean of 402. A product of over 999 isn't given as a value, since it is only rough, and the k-mesh's noise can make it far too low.", "The mean plasma frequency is 0.39 eV for the majority spin and 0.00 eV for the minority spin, which add in squares. In these sums the two spins have 0.06 and 0.00 states per eV and atom. With one relaxation time, the current's spin polarisation is 100%, in favour of the majority spin.", "A plasma frequency under 0.2 eV may be mostly the k-mesh's noise.", "In this method it has few carriers, whose number rests on a slight overlap of the bands, so these figures are only rough.", "The remaining notes are on the crystal's structure and ground state.", "The magnetic order is undecided, since the lowest states are too close to rank with confidence."]}, "run_times": {"this_property": ["r²SCAN single point with band energies, 7 runs (28 atoms, 256 k-points, spin-polarised): from 41 s (bands at 38 k-points) to 2.4 min (bands at 593 k-points) on 16 vCPUs (AMD EPYC), summing to 11 min.", "BoltzTraP2, band interpolation and Boltzmann transport, 4 runs (28 atoms, 6 bands): from 3 s (38 irreducible k-points) to 3 s (593 irreducible k-points) on 4 vCPUs (AMD EPYC), summing to 12 s.", "Together these used 3.0 vCPU-hours."]}}